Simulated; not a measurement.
{"formula": "CeNpO2Te", "space_group": "I4mm", "property": "magnetic ordering temperature, exchange couplings and magnons", "method": {"name": "r²SCAN linear response, with a classical Monte Carlo", "program": "The DFT code and UppASD 6.0.2", "known_error": "Our tests had too few crystals with such spins to give its error."}, "notes": ["These values belong to the calculated collinear order, which may well not be the real one, and another order would have others.", "Because of the f moments of Ce and Np, none of the figures below is given as a value.", "The spins are turned slightly, with all the electrons free to relax, and the energy is mapped on E = −Σ J e·e over pairs of unit vectors, so a positive J favours parallel spins.", "The response is on a k-mesh of 135 points, with 112 empty bands and a smearing of 0.05 eV.", "The Curie–Weiss temperature is much rougher than an ordering temperature, and can have the wrong sign where couplings compete.", "The remaining notes are on the crystal's structure and ground state.", "r²SCAN leaves the 4f electron of trivalent Ce at the Fermi level, which can make an insulator a metal. A partly filled 4f shell has several states in r²SCAN, and a calculation can end in one that is up to 0.1 eV per atom above the lowest.", "A partly filled 5f shell has several states in r²SCAN, and a calculation can end in one that is up to 0.1 eV per atom above the lowest, with another gap and another ranking of the magnetic orders.", "The ground state's moments on neptunium are the spins alone, without the orbital moments that spin–orbit coupling brings. The real moments on neptunium, and their order, may be quite different, or they may vanish.", "r²SCAN puts the filled 5f levels of neptunium too high and the empty ones too low, so the real gap may be much wider than r²SCAN's, as it was by 1.5 to 2 eV in our tests of three dioxides.", "r²SCAN can choose the wrong magnetic order, or give one to a crystal that really has none."], "caution": "Some of these results are doubtful; see the notes after them.", "structure": {"cell": {"a": 4.047, "c": 12.951}, "sites": [["Ce", "2a", 0, 0, 0], ["Np", "2a", 0, 0, 0.3142], ["O", "4b", 0, 0.5, 0.406], ["Te", "2a", 0, 0, 0.6579]], "relaxed_in": "r²SCAN", "starting_structure": "a calculated one from the Alexandria database"}, "values": {"neel_temperature_K": null}, "ground_state": {"method": "r²SCAN", "program": "dft", "energy_above_hull_meV_per_atom": 1, "magnetic_order": "antiferromagnetic"}, "notes_on_the_results": {"notes": ["In this calculation it is an insulator. Its spins are Ce 1.00 and Np 3.96 μB, with what they induce around them. Spin–orbit coupling is left out, and the functional describes the f moments of Ce and Np badly, so what follows may be far from the truth.", "The chief couplings in meV, each with the first atom's number of such neighbours and how their spins lie: Ce–Np +1.42 (4 at 3.74 Å, half opposed), +3.88 (1 at 4.07 Å, parallel), −0.22 (1 at 5.74 Å, opposed), +0.19 (3 at 5.74 Å, 33% opposed), −0.41 (2 at 7.02 Å, opposed), +0.24 (2 at 7.02 Å, opposed); Ce–Ce +0.89 (2 at 4.05 Å, opposed), +0.42 (2 at 4.05 Å, parallel); Np–Np −2.14 (2 at 4.05 Å, parallel), +0.02 (2 at 4.05 Å, opposed). They are chosen by strength, number and nearness, and the strongest left out is Np–Np +0.40 (4 at 5.72 Å, opposed).", "All of one atom's couplings add up to: Ce +3.55, Np −0.61 meV. In such a sum each counts as positive where it favours this order. The model fades them out between 7 and 14 Å, and each sum is of the faded ones, though the chief couplings are given whole. Couplings that aren't listed change these sums markedly. Pairs that the crystal's symmetry relates have different couplings in this order, which no Heisenberg model on a rigid lattice would give. One cause may be that the order strains the cell, so that the pairs' lengths differ from those listed by up to 0.10 Å. The couplings are therefore averaged, and then add up to: Ce +3.89, Np +2.68 meV. In the model, parallel spins lie 3.4 meV per spin below this order, with the structure held.", "Cooled in UppASD, the model ends in another collinear order, 3.4 meV per spin below this order. That gain is 67.5% of the cooled state's energy. In that state the Ce–Np pairs at 3.74 Å that are opposed in this order have a mean cosine of +1.00, and the Np–Np pairs at 4.05 Å that are opposed in this order have a mean cosine of +1.00. That is for the averaged couplings. With those that were calculated, a small turn lowers this order's energy markedly, so a canted state or another order may lie lower.", "In a classical Monte Carlo (UppASD) the cooled state orders at 27 K, against 41 K in mean field. That state isn't the collinear order that was calculated. Couplings from small turns may not hold so far from the calculated order, so they suggest only that turning some spins would lower it. The Curie–Weiss temperature is +9.5 K for these classical spins.", "In our tests this response put near neighbours' couplings up to about 4 meV too far in favour of the order that it started from. With couplings as weak as these, that can decide whether the order is stable, and raise its temperature and its magnons' energies and speeds.", "With the same couplings, quantum spins that all had one S would have mean-field and Curie–Weiss temperatures (S + 1)/S times as large as these classical ones. But the model's moments differ in size, and if the real spins do too, no such factor holds.", "The remaining notes are on the crystal's structure and ground state.", "In its magnetic order, a distortion strains the crystal by up to 0.8% and shifts atoms by up to 0.04 Å, which is averaged out in the structure that is given."]}, "run_times": {"this_property": ["r²SCAN single point (10 atoms, 80 k-points, spin-polarised, light settings): 3.3 min on 4 vCPUs (Intel Xeon).", "r²SCAN single point with exchange couplings (10 atoms, 135 k-points, spin-polarised): 3.2 min on 16 vCPUs (AMD EPYC).", "UppASD, classical Heisenberg Monte Carlo temperature scan with the model's ground state (4 spins and 432 couplings per cell, supercells of some thousands of spins): 41 s on 16 vCPUs (AMD EPYC).", "Together these used 75 vCPU-minutes."]}}